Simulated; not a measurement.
{"formula": "LiCdWF8", "space_group": "I-4", "property": "relaxed structure and formation energy", "method": {"name": "r²SCAN+U (U = 3 eV on W)", "program": "dft", "known_error": "On oxides and halides with a U in our tests, it missed measured formation enthalpies by 0.03 eV per atom and volumes by 1% on average. Its competing phases and elements may have used any of our builds. Put on one zero, their energies agreed within 0.13 meV per atom in nine of ten, but about one magnetic run in fifty ended in another state."}, "notes": ["A learned potential took the relaxation's first steps, and DFT finished it. No distortion of lower symmetry was looked for, except any that an order of spins or orbitals brings, so the crystal may be unstable against one.", "The values with spin–orbit coupling rest on a further run, with no atom moved and the spins started along c. All the others leave it out.", "The hull is built from a list of measured and predicted phases of these elements, in the same method. Most of those were relaxed by a learned potential and then loosely by DFT, which in a few left the potential's cell as it was.", "The energies of the metals with a U, and of O₂, F₂ and Cl₂, each have a shift that is fitted to measured formation enthalpies.", "In our tests on fluorides of Cr and Co, the method favoured the metal's higher valence by about 0.2 eV per metal atom, which bears on the energy above the hull.", "A label such as F1 counts that element's sites, in the structure's order.", "The formation energy is relative to bcc Li, hcp Cd, W's fitted energy and F₂'s fitted energy.", "Our list of phases has no other structure of this formula, so none was compared.", "The formation energy isn't corrected for spin–orbit coupling.", "The gap in r²SCAN+U may be too narrow, but a U on Mo or W can also open a gap in a crystal that is really a metal.", "The magnetic orders were compared without spin–orbit coupling, which is strong on W, and can change which is lowest.", "r²SCAN+U can choose the wrong magnetic order, or give one to a crystal that really has none.", "A U can give moments to a compound with one d electron that really has none, as it does the metal SrVO₃, and VO₂, whose ions really pair."], "caution": "Some of these results are doubtful; see the notes after them.", "values": {"formation_energy_eV_per_atom": -2.789, "energy_above_hull_meV_per_atom": 19, "band_gap_eV": 3.36, "gap_is_direct": true, "least_direct_gap_eV": 3.36, "density_g_per_cm3": 5.76, "volume_Å3_per_atom": 11.94, "magnetic_order": "ferromagnetic", "kind_of_order_is_decided_in_this_method": false, "net_moment_μB_per_formula_unit": 1.0, "band_gap_with_spin_orbit_eV": 3.29, "dimensions_of_bonding": 3, "is_polar": false, "nearest_neighbours_Å": {"Li–F": 1.88, "W–F": 1.97, "Cd–F": 2.29}, "neighbours": {"Li": "4 F at 1.88 Å [LiF₄, with angles of 98 and 135°]", "Cd": "8 F (4 at 2.29 and 4 at 2.34 Å) [distorted CdF₈ triangular dodecahedron]", "W": "8 F (4 at 1.97 and 4 at 2.04 Å) [WF₈ triangular dodecahedron]", "F1": "1 W at 1.97 Å and 1 Cd at 2.29 Å (W–F–Cd 115°)", "F2": "1 Li at 1.88 Å, 1 W at 2.04 Å and 1 Cd at 2.34 Å"}, "shortest_distances_of_other_pairs_Å": {"Li–W": 3.58, "Li–Cd": 3.6, "Cd–W": 3.6}, "lowest_mixture_of_other_formulas": [{"formula": "LiWF6", "space_group": "P-1", "share_of_atoms": 0.727, "formation_energy_eV_per_atom": -2.921, "structure_is_from": "OQMD"}, {"formula": "CdF2", "space_group": "Fm-3m", "share_of_atoms": 0.273, "formation_energy_eV_per_atom": -2.509, "structure_is_from": "the Materials Project"}], "energy_above_that_mixture_meV_per_atom": 19}, "structure": {"cell": {"a": 5.069, "c": 10.22}, "sites": [["Li", "2a", 0, 0, 0], ["Cd", "2c", 0, 0.5, 0.25], ["W", "2b", 0, 0, 0.5], ["F", "8g", 0.1416, 0.1922, 0.652], ["F", "8g", 0.189, 0.7144, 0.0698]], "relaxed_in": "r²SCAN+U (U = 3 eV on W)", "before_relaxation": {"source": "a calculated one, made by putting other elements into a structure from the Materials Project or the Crystallography Open Database and relaxing it with the learned potential PET-OMat", "space_group": "I-4", "cell": {"a": 5.147, "c": 10.585}, "sites": [["Li", "2a", 0, 0, 0], ["Cd", "2c", 0, 0.5, 0.25], ["W", "2b", 0, 0, 0.5], ["F", "8g", 0.1504, 0.1926, 0.6511], ["F", "8g", 0.1945, 0.7189, 0.0683]]}}, "notes_on_the_results": {"notes": ["Another state ties with parallel spins, which are shown by convention.", "The lowest orders that were compared lie within 1 meV per magnetic atom of each other, so in this method the crystal would order only below about 10 K, if at all, unless other pairs of spins couple more strongly.", "Through its 4 F, Li shares corners with 4 Cd and 4 W. Through its 8 F, Cd shares edges with 4 W, and corners with 4 Li. Through its 8 F, W shares edges with 4 Cd, and corners with 4 Li.", "The magnetic order is undecided, since the lowest states are too close to rank with confidence.", "The gap depends on the order: in r²SCAN+U and on the same k-points, another state, with opposed spins and no net moment, has a gap that is 0.12 eV wider.", "Occupations of the d shells' natural orbitals, out of 1 for each spin, with U = 3 eV on W: W, majority 0.98, 0.29 × 2, 0.28, 0.27 and minority 0.27 × 3, 0.25, 0.15.", "The electrons with a U may settle in several states, and this is the lowest that a search found in this cell.", "The band gap is direct, at the zone-boundary point k = (0.5, 0.5, 0.5). Both edges of the gap belong to the majority spin. The conduction bands are as low at the zone-boundary point k = (0.5, 0.5, 0), to within 0.01 eV. Here k is in the reciprocal axes of the conventional cell."]}, "run_times": {"relaxation_and_ground_state": ["r²SCAN+U single point, 9 runs: from 10 s (11 atoms, 75 k-points, light settings) to 35 s (11 atoms, 288 k-points, spin-polarised) on 4 vCPUs (Intel Xeon), summing to 2.6 min.", "r²SCAN+U single point, 3 runs (22 atoms, spin-polarised): from 6 s (64 k-points, light settings) to 58 s (144 k-points) on 16 vCPUs, summing to 92 s.", "r²SCAN+U search for the lowest filling of the orbitals, 2 runs (11 atoms, 16 k-points, spin-polarised, light settings): 9 to 20 s each on 4 vCPUs (Intel Xeon).", "r²SCAN+U relaxation (11 atoms, 75 k-points, spin-polarised, 6 steps): 27 s on 4 vCPUs (Intel Xeon).", "r²SCAN+U single point with band energies, 2 runs (11 atoms, 288 k-points, spin-polarised): 15 s (bands at 81 k-points) and 17 s (bands at 19 k-points) on 16 vCPUs.", "r²SCAN+U single point with band energies (11 atoms, 4×4×4 k-mesh, bands at 18 k-points, spin-polarised): 24 s on 4 vCPUs (Intel Xeon).", "r²SCAN+U+SOC single point with band energies (11 atoms, 4×4×4 k-mesh, bands at 18 k-points): 11 s on 16 vCPUs (Intel Xeon).", "Together these used 52 vCPU-minutes."]}}